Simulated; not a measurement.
{"formula": "NaBiCdO4", "space_group": "Imma", "property": "band gap", "method": {"name": "HSE06, without phonons or spin–orbit coupling, but for the values that name the coupling", "program": "dft", "known_error": "In our tests on 31 oxides and halides of Zn, Cd, Ga, In, Ge, Sn or Sb, HSE06's gap was nearly always narrower than the measured one, by 0.55 eV on average."}, "notes": ["The change that spin–orbit coupling makes to the gap is from HSE06 made self-consistent with it.", "Coordinates of k are in the reciprocal axes of the conventional cell."], "structure": {"cell": {"a": 6.602, "b": 6.674, "c": 9.599}, "sites": [["Na", "4e", 0, 0.25, 0.6106], ["Bi", "4c", 0.25, 0.25, 0.25], ["Cd", "4a", 0, 0, 0], ["O", "8h", 0, 0.036, 0.248], ["O", "8i", 0.2324, 0.25, 0.0366]], "relaxed_in": "r²SCAN", "starting_structure": "a calculated one from the Alexandria database"}, "values": {"band_gap_eV": 1.88, "gap_type": "indirect, but nearly direct", "valence_top_at": "zone-boundary point k = (0.5, 0, 0.5)", "conduction_bottom_at": "Γ", "least_direct_gap_eV": 1.9, "least_direct_gap_at": "Γ", "band_gap_with_spin_orbit_eV": 1.91, "least_direct_gap_with_spin_orbit_eV": 1.93}, "ground_state": {"method": "r²SCAN", "program": "dft", "energy_above_hull_meV_per_atom": 16, "band_gap_eV": 0.89, "band_gap_with_spin_orbit_eV": 0.91, "magnetic_order": "none"}, "run_times": {"this_property": ["HSE06 single point (14 atoms, 4×4×4 k-mesh): 14 s on 16 vCPUs (AMD EPYC).", "HSE06 single point with band energies (14 atoms, 16 k-points, bands at 1 k-point): 8 s on 16 vCPUs (AMD EPYC).", "HSE06+SOC single point with band energies (14 atoms, 16 k-points, bands at 1 k-point): 31 s on 16 vCPUs (AMD EPYC).", "Together these used 14 vCPU-minutes."]}}